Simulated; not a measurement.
{"formula": "YTiBO5", "space_group": "C2/c", "property": "spin–orbit splittings at the band edges", "method": {"name": "r²SCAN with spin–orbit coupling", "program": "dft", "known_error": "In our tests on 11 semiconductors with no atom heavier than tellurium, r²SCAN's split-off energies were typically 5% under the measured ones (in Carrier and Wei, arXiv:cond-mat/0403409), while its gaps are usually too narrow, and its spin splittings have had only one test against measurement (Sakano et al., arXiv:1205.3005)."}, "notes": ["The bands, and so the gap, were made self-consistent with spin–orbit coupling, with no atom moved.", "The crystal has an inversion, which with time reversal keeps every level twofold, so no band's spins are split.", "Coordinates of k are in the reciprocal axes of the conventional cell.", "The remaining notes are on the crystal's structure and ground state.", "In a wide-gap oxide of Ti, V, Nb, Ta, Mo or W, the gap in r²SCAN is typically 0 to 15% below the measured edge of absorption, by our tests."], "values": {"r²SCAN_gap_without_the_coupling_eV": 3.17, "r²SCAN_gap_with_the_coupling_eV": 3.16, "valence_top_at": "near k = (0.28, 0, −0.13)", "conduction_bottom_at": "Γ", "valence_spin_splitting_meV": 0, "valence_spin_splitting_coefficient_α_eV_Å": 0, "conduction_spin_splitting_meV": 0, "conduction_spin_splitting_coefficient_α_eV_Å": 0}, "structure": {"cell": {"a": 6.247, "b": 8.375, "c": 6.775, "beta": 112.21}, "sites": [["Y", "4e", 0, 0.3424, 0.25], ["Ti", "4a", 0, 0, 0], ["B", "4e", 0, 0.6815, 0.25], ["O", "4e", 0, 0.0827, 0.25], ["O", "8f", 0.1044, 0.2181, 0.6277], ["O", "8f", 0.1717, 0.4279, 0.909]], "relaxed_in": "r²SCAN", "starting_structure": "a calculated one from the Alexandria database"}, "ground_state": {"method": "r²SCAN", "program": "dft", "energy_above_hull_meV_per_atom": 79, "magnetic_order": "none"}, "notes_on_the_results": {"notes": ["Without the coupling, neither edge is a threefold level that lies clear of the other bands, so no split-off energy is given."]}, "run_times": {"this_property": ["r²SCAN+SOC single point with band energies (16 atoms, 63 k-points, with a search for the band edges over many further k-points): 22 s on 16 vCPUs (AMD EPYC)."]}}